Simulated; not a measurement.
{"material": "CuZn(110) on HfSiO₄(100) (zircon structure)", "family": "metal films on oxides and halides", "design": {"metal": "CuZn(110)", "substrate": "HfSiO4(100)"}, "interface": "CuZn(110) on HfSiO₄(100) (zircon structure)", "metal_structure": "caesium chloride", "model": "A clean film on a clean face, at 0 K. It is strained to a common cell with at least six of its atoms to a layer, and never to a smaller one or a multiple of that, even where the two lattices match, so it usually meets the face at many different sites. The work of adhesion is the work to part them, or twice the metal's surface energy if that is less. The contact angle follows from it by the Young–Dupré equation.", "method": "r²SCAN+rVV10 with PAW at 450 eV, in the DFT code. The learned potential PET-MAD searched for the face's reconstruction and the film's placing, and DFT relaxed the lowest that it found, with the ceramic's lower half held and the film's outer layers rigid. There is no dipole correction. Each material's crystal and surface energy, and an insulator's band edges, were calculated once beforehand, and aren't among this design's timed runs.", "check_against_measurements": {"summary": "The work of adhesion was compared with published wetting, mostly read at second hand (Harding 1970, Ogino 1973, Li 1992, Gladkikh 2015, and others). Nearly all is of liquid drops, whose works were divided by 0.78, the median ratio of the liquids' measured tensions to the calculated surface energies. On 46 pairs, changes were 0.73 J/m² off, against 0.84 for predicting none, but changes of substrate alone were no better than predicting none, and Fe, Co and Ni on silica came out about 1 J/m² too low. So the least change is supported only for a change of metal. A single contact angle, fitted to all pairs, does better, at 0.60. Pairs that reacted in the laboratory were left out, though some are allowed here, such as Ti on MgO. The angle was not scored, and the height and the barrier are unchecked. Three pairs that were found later, on Y₂O₃ and BaTiO₃, were missed by 0.4 to 0.6 J/m², and leave those figures nearly as they are. Only 16 of the listed crystals were compared, so the rest are unchecked, as are films of Sb, Bi and compounds.", "properties": {"work of adhesion": {"bar": "missed, with an error in a change of 0.73 J/m² where at most 0.45 was allowed, and 73% of signs right where 80% were needed", "least_change_taken_as_resolved": "0.8 J/m²"}}, "failed": {"a work of adhesion's change between two substrates": "an error in a change of 0.68 J/m², against a bar of 0.45 and 0.60 for predicting no change"}}, "known_limit": "The work to part is the strained film's, while the metal's surface energy is the unstrained one. The contact angle, the cap on the work of adhesion and any interface energy therefore mix the two, and may be biased where the strain changes the film's area by over 5%, as it does in this cell. The size of that bias wasn't calculated.", "warnings": ["The film is perfectly ordered, and none of its elements is let gather at a face. Its contact angle is only formal."], "work_of_adhesion_J_per_m2": 0.83, "work_to_part_J_per_m2": 0.83, "work_to_part_before_sides_relax_J_per_m2": 1.15, "work_to_part_by_PET_MAD_J_per_m2": 0.57, "given_back_as_sides_relax_J_per_m2": {"film": 0.06, "ceramic": 0.26}, "contact_angle_degrees": 119, "metal_surface_energy_J_per_m2": 1.61, "ceramic_surface_energy_mean_of_both_faces_J_per_m2": 1.37, "first_layer_above_highest_ceramic_atom_angstrom": 1.9, "first_layer_to_nearest_ceramic_atom": {"Cu–O": {"least_angstrom": 2.09, "mean_angstrom": 2.78, "film_atoms": 6, "film_atoms_near_the_least": 1, "near_means_within_angstrom": 0.35}, "Cu–Hf": {"least_angstrom": 3.16, "mean_angstrom": 3.56, "film_atoms": 6, "film_atoms_near_the_least": 3, "near_means_within_angstrom": 0.35}, "Cu–Si": {"least_angstrom": 3.36, "mean_angstrom": 3.66, "film_atoms": 6, "film_atoms_near_the_least": 4, "near_means_within_angstrom": 0.35}, "Zn–O": {"least_angstrom": 2.01, "mean_angstrom": 2.61, "film_atoms": 6, "film_atoms_near_the_least": 3, "near_means_within_angstrom": 0.35}, "Zn–Hf": {"least_angstrom": 3.09, "mean_angstrom": 3.55, "film_atoms": 6, "film_atoms_near_the_least": 3, "near_means_within_angstrom": 0.35}, "Zn–Si": {"least_angstrom": 3.18, "mean_angstrom": 3.55, "film_atoms": 6, "film_atoms_near_the_least": 3, "near_means_within_angstrom": 0.35}}, "in_the_top_angstrom_of_a_cell_of_the_bare_face": "2 O", "area_angstrom2": 78.3, "film_principal_strains": [0.0651, 0.0261], "angle_as_laid_between_film_shortest_in_plane_bond_and_face_shortest_repeat_degrees": 55.7, "k_mesh": [4, 2, 1], "electron_barrier_with_HSE06_edges_eV": 2.58, "ceramic_HSE06_gap_on_its_mesh_eV": 7.3, "barrier_range_over_the_middle_atoms_eV": 0.37, "barrier_definition": "The bulk's HSE06 conduction edge, lined up on the electrostatic potential at the slab's middle atoms, less the slab's r²SCAN+rVV10 Fermi level. The range is the span of those atoms' line-ups. That span is between single sites of a thin, relaxed slab, and isn't the mean's error. In 173 test designs the innermost atoms alone moved the mean by at most about 0.25 eV.", "bulk_HSE06_and_r2SCAN_edges_seconds_on_16_CPUs": 36, "crystals": ["CuZn is indexed in Pm-3m, with a = 2.906 Å, as DFT relaxed it. It started from the Crystallography Open Database's entry 9008814, which PET-MAD relaxed first."], "structure_relaxed_by_PET_MAD": {"cell_angstrom": [[5.964, 0.0, 0.0], [0.0, 13.133, 0.0], [0.0, 0.0, 27.935]], "elements": ["O", "O", "O", "O", "Hf", "Hf", "Si", "Si", "O", "O", "O", "O", "Hf", "Hf", "Si", "Si", "O", "O", "O", "O", "O", "O", "O", "O", "O", "O", "O", "O", "Hf", "Hf", "Si", "Si", "O", "O", "O", "O", "Hf", "Hf", "Si", "Si", "O", "O", "O", "O", "O", "O", "O", "O", "O", "O", "O", "O", "Hf", "Hf", "O", "O", "Si", "Si", "O", "O", "Hf", "Hf", "Si", "Si", "O", "O", "O", "O", "O", "O", "O", "O", "Zn", "Zn", "Zn", "Zn", "Zn", "Zn", "Cu", "Cu", "Cu", "Cu", "Cu", "Cu", "Zn", "Zn", "Zn", "Zn", "Zn", "Zn", "Cu", "Cu", "Cu", "Cu", "Cu", "Cu", "Zn", "Zn", "Zn", "Zn", "Zn", "Zn", "Cu", "Cu", "Cu", "Cu", "Cu", "Cu", "Zn", "Zn", "Zn", "Zn", "Zn", "Zn", "Cu", "Cu", "Cu", "Cu", "Cu", "Cu"], "positions_angstrom": [[2.48, 1.641, 5.5], [2.48, 8.208, 5.5], [3.483, 4.925, 5.5], [3.483, 11.491, 5.5], [5.156, 4.925, 6.723], [5.156, 11.491, 6.723], [3.689, 1.642, 6.557], [3.689, 8.208, 6.557], [4.838, 2.825, 6.553], [4.838, 9.391, 6.553], [4.838, 0.458, 6.553], [4.838, 7.025, 6.553], [0.808, 1.642, 6.723], [0.808, 8.208, 6.723], [2.274, 4.925, 6.557], [2.274, 11.491, 6.557], [1.126, 6.108, 6.553], [1.126, 12.674, 6.553], [1.126, 3.742, 6.553], [1.126, 10.308, 6.553], [2.705, 1.642, 7.901], [2.705, 8.208, 7.901], [3.259, 4.925, 7.901], [3.259, 11.492, 7.901], [5.618, 4.925, 8.747], [5.618, 11.492, 8.747], [0.346, 1.642, 8.747], [0.346, 8.208, 8.747], [2.237, 1.642, 9.956], [2.237, 8.208, 9.956], [0.746, 4.925, 9.956], [0.746, 11.492, 9.956], [1.82, 6.139, 9.956], [1.82, 12.706, 9.956], [1.82, 3.711, 9.956], [1.82, 10.277, 9.956], [3.728, 4.925, 9.956], [3.728, 11.492, 9.956], [5.219, 1.642, 9.956], [5.219, 8.208, 9.956], [4.144, 2.856, 9.956], [4.144, 9.423, 9.956], [4.144, 0.427, 9.956], [4.144, 6.994, 9.956], [5.648, 4.926, 11.195], [5.643, 11.492, 11.196], [0.32, 1.642, 11.197], [0.319, 8.21, 11.198], [2.658, 1.628, 12.059], [2.657, 8.215, 12.062], [3.315, 4.924, 12.051], [3.295, 11.492, 12.047], [5.229, 4.92, 13.222], [5.18, 11.49, 13.218], [4.834, 2.838, 13.296], [4.798, 9.41, 13.318], [3.712, 1.651, 13.303], [3.713, 8.191, 13.305], [4.802, 0.437, 13.314], [4.839, 7.007, 13.296], [0.757, 1.645, 13.215], [0.756, 8.199, 13.219], [2.282, 4.92, 13.316], [2.224, 11.489, 13.276], [1.164, 6.118, 13.314], [1.132, 12.698, 13.285], [1.164, 3.723, 13.303], [1.131, 10.28, 13.288], [2.592, 1.719, 14.476], [2.597, 8.117, 14.483], [3.432, 4.923, 14.46], [3.325, 11.49, 14.456], [5.77, 7.114, 16.324], [5.754, 2.707, 16.315], [5.85, 11.474, 16.331], [8.71, 7.185, 16.322], [8.716, 2.578, 16.345], [8.748, 11.441, 16.39], [7.062, 9.287, 16.472], [6.979, 4.906, 16.398], [7.052, 0.524, 16.463], [4.51, 9.302, 16.481], [4.366, 4.917, 16.329], [4.507, 0.494, 16.487], [5.767, 8.968, 18.506], [5.692, 4.635, 18.42], [5.775, 0.228, 18.508], [8.765, 9.037, 18.323], [8.704, 4.619, 18.272], [8.746, 0.265, 18.307], [7.287, 6.776, 18.347], [7.241, 2.424, 18.372], [7.271, 11.15, 18.382], [4.218, 6.77, 18.3], [4.25, 2.42, 18.336], [4.31, 11.177, 18.344], [5.758, 7.162, 20.38], [5.758, 2.785, 20.38], [5.758, 11.54, 20.38], [8.74, 7.162, 20.38], [8.74, 2.785, 20.38], [8.74, 11.54, 20.38], [7.249, 9.351, 20.38], [7.249, 4.974, 20.38], [7.249, 0.596, 20.38], [4.267, 9.351, 20.38], [4.267, 4.974, 20.38], [4.267, 0.596, 20.38], [5.758, 9.351, 22.435], [5.758, 4.974, 22.435], [5.758, 0.596, 22.435], [8.74, 9.351, 22.435], [8.74, 4.974, 22.435], [8.74, 0.596, 22.435], [7.249, 7.162, 22.435], [7.249, 2.785, 22.435], [7.249, 11.54, 22.435], [4.267, 7.162, 22.435], [4.267, 2.785, 22.435], [4.267, 11.54, 22.435]]}, "structure_relaxed_by_DFT": {"cell_angstrom": [[5.964, 0.0, 0.0], [0.0, 13.133, 0.0], [0.0, 0.0, 27.935]], "elements": ["O", "O", "O", "O", "Hf", "Hf", "Si", "Si", "O", "O", "O", "O", "Hf", "Hf", "Si", "Si", "O", "O", "O", "O", "O", "O", "O", "O", "O", "O", "O", "O", "Hf", "Hf", "Si", "Si", "O", "O", "O", "O", "Hf", "Hf", "Si", "Si", "O", "O", "O", "O", "O", "O", "O", "O", "O", "O", "O", "O", "Hf", "Hf", "O", "O", "Si", "Si", "O", "O", "Hf", "Hf", "Si", "Si", "O", "O", "O", "O", "O", "O", "O", "O", "Zn", "Zn", "Zn", "Zn", "Zn", "Zn", "Cu", "Cu", "Cu", "Cu", "Cu", "Cu", "Zn", "Zn", "Zn", "Zn", "Zn", "Zn", "Cu", "Cu", "Cu", "Cu", "Cu", "Cu", "Zn", "Zn", "Zn", "Zn", "Zn", "Zn", "Cu", "Cu", "Cu", "Cu", "Cu", "Cu", "Zn", "Zn", "Zn", "Zn", "Zn", "Zn", "Cu", "Cu", "Cu", "Cu", "Cu", "Cu"], "positions_angstrom": [[2.48, 1.641, 5.5], [2.48, 8.208, 5.5], [3.483, 4.925, 5.5], [3.483, 11.491, 5.5], [5.156, 4.925, 6.723], [5.156, 11.491, 6.723], [3.689, 1.642, 6.557], [3.689, 8.208, 6.557], [4.838, 2.825, 6.553], [4.838, 9.391, 6.553], [4.838, 0.458, 6.553], [4.838, 7.025, 6.553], [0.808, 1.642, 6.723], [0.808, 8.208, 6.723], [2.274, 4.925, 6.557], [2.274, 11.491, 6.557], [1.126, 6.108, 6.553], [1.126, 12.674, 6.553], [1.126, 3.742, 6.553], [1.126, 10.308, 6.553], [2.705, 1.642, 7.901], [2.705, 8.208, 7.901], [3.259, 4.925, 7.901], [3.259, 11.492, 7.901], [5.618, 4.925, 8.747], [5.618, 11.492, 8.747], [0.346, 1.642, 8.747], [0.346, 8.208, 8.747], [2.237, 1.642, 9.956], [2.237, 8.208, 9.956], [0.746, 4.925, 9.956], [0.746, 11.492, 9.956], [1.82, 6.139, 9.956], [1.82, 12.706, 9.956], [1.82, 3.711, 9.956], [1.82, 10.277, 9.956], [3.728, 4.925, 9.956], [3.728, 11.492, 9.956], [5.219, 1.642, 9.956], [5.219, 8.208, 9.956], [4.144, 2.856, 9.956], [4.144, 9.423, 9.956], [4.144, 0.427, 9.956], [4.144, 6.994, 9.956], [5.634, 4.925, 11.172], [5.631, 11.49, 11.174], [0.333, 1.642, 11.173], [0.332, 8.207, 11.174], [2.658, 1.63, 12.02], [2.658, 8.216, 12.023], [3.311, 4.924, 12.01], [3.299, 11.49, 12.012], [5.227, 4.921, 13.225], [5.183, 11.491, 13.243], [4.834, 2.843, 13.225], [4.795, 9.411, 13.262], [3.717, 1.654, 13.258], [3.718, 8.19, 13.261], [4.795, 0.434, 13.258], [4.836, 7.001, 13.228], [0.758, 1.644, 13.228], [0.756, 8.2, 13.232], [2.275, 4.922, 13.271], [2.221, 11.489, 13.232], [1.165, 6.122, 13.253], [1.138, 12.704, 13.223], [1.168, 3.721, 13.244], [1.137, 10.275, 13.23], [2.602, 1.727, 14.434], [2.604, 8.11, 14.44], [3.426, 4.925, 14.412], [3.312, 11.487, 14.422], [5.778, 7.11, 16.272], [5.764, 2.723, 16.256], [5.83, 11.484, 16.267], [8.689, 7.17, 16.285], [8.712, 2.587, 16.313], [8.752, 11.436, 16.357], [7.024, 9.303, 16.383], [7.004, 4.916, 16.391], [7.017, 0.541, 16.373], [4.493, 9.299, 16.431], [4.383, 4.921, 16.272], [4.49, 0.516, 16.428], [5.766, 8.962, 18.437], [5.673, 4.624, 18.37], [5.771, 0.218, 18.435], [8.737, 9.048, 18.236], [8.723, 4.613, 18.216], [8.721, 0.261, 18.217], [7.274, 6.756, 18.293], [7.226, 2.428, 18.306], [7.244, 11.144, 18.309], [4.222, 6.785, 18.235], [4.266, 2.401, 18.271], [4.314, 11.164, 18.287], [5.749, 7.167, 20.307], [5.749, 2.79, 20.307], [5.749, 11.545, 20.307], [8.731, 7.167, 20.307], [8.731, 2.79, 20.307], [8.731, 11.545, 20.307], [7.24, 9.356, 20.307], [7.24, 4.978, 20.307], [7.24, 0.601, 20.307], [4.258, 9.356, 20.307], [4.258, 4.978, 20.307], [4.258, 0.601, 20.307], [5.749, 9.356, 22.362], [5.749, 4.978, 22.362], [5.749, 0.601, 22.362], [8.731, 9.356, 22.362], [8.731, 4.978, 22.362], [8.731, 0.601, 22.362], [7.24, 7.167, 22.362], [7.24, 2.79, 22.362], [7.24, 11.545, 22.362], [4.258, 7.167, 22.362], [4.258, 2.79, 22.362], [4.258, 11.545, 22.362]]}, "run_times": ["search of a film's placings with PET-MAD (120 atoms): 125 s on 16 vCPUs (AMD EPYC).", "r²SCAN+rVV10 relaxation of a slab, 5 runs (48 to 120 atoms): 36 to 511 s each on 16 vCPUs (AMD EPYC).", "r²SCAN+rVV10 levels of a slab (120 atoms): 109 s on 16 vCPUs (Intel Xeon)."]}